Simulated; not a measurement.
{"property": "adsorption energy", "adsorbate": "Hf(OiPr)4", "adsorbate_name": "tetraisopropoxohafnium", "adsorbate_formula": "C12H28HfO4", "surface": "W(110), with half a layer of O in threefold hollows (2×1)", "series": ["Adsorption of compounds of Hf on W(110), with half a layer of O in threefold hollows (2×1), changing the ligands", "Adsorption of Hf(OiPr)4 on metals with adsorbed O, changing the metal, with its usual cover of O"], "definition": "The energy of the slab with one adsorbate, less those of the relaxed clean slab and the free adsorbate, so that a negative one means binding. It has no zero-point, thermal or spin–orbit term.", "method": "Plane-wave PAW DFT, with a dipole correction and Gaussian smearing of 0.2 eV, extrapolated to none. r²SCAN+rVV10 relaxed the slabs at a cutoff of 570 eV with a shifted 2×2 mesh, and their energies are single points with a shifted 3×3 mesh. rev-vdW-DF2 and vdW-DF2 each relaxed the lowest structure and its references again, with no search of its own (so a looser form may be lower in it) and with the slab scaled to its own lattice, at 510 eV (570 for vdW-DF2). The free adsorbate is in a box, at Γ with 0.01 eV of smearing, relaxed from a conformer that the learned potential OrbMol chose. The DFT code's cutoffs are the middle of a smooth edge, and its single points have its search for lower electronic states. The slab's runs have no spin.", "slab": "The slab was cut from the bulk crystal, with 4 atomic layers. The lowest 2 are held at the bulk's places. Its pattern was then repeated in a wider cell. Its cell has 96 W and 12 O, and one adsorbate on one side, which is 0.59 per nm².", "search": "The learned potential PET-MAD with D3 and another learned potential proposed poses from 240 starts and 48 further moves. DFT took a few steps in 10 trials, and went on to relax 2. The search was for the whole molecule, and didn't look for its reactions, whose products may lie much lower. Starts were put in contact, so a barrier may lie between the gas and a structure here.", "known_errors": "This sort of face wasn't checked against measurements. On others r²SCAN+rVV10 mostly bound small adsorbates too strongly, with mean errors of 23% for atoms, radicals and CO on bare metals, 31% for other molecules there and 41% on bare conducting compounds. Against the RPA on its own structures, on Cu, Ru, Mo and TiN, r²SCAN+rVV10 bound molecules more strongly by 0.42 eV on average (44%, in 38 cases), and atoms and radicals by 0.45 eV (12%, in 17). rev-vdW-DF2 did so by 21% and 13%. In 70 random cases, two searches that were at least as thorough as this one differed by over 0.05 eV in five (by up to 1.2 eV, or about 50%), and in a sixth only one of them found a minimum with the molecule whole. So a lower structure is missed in a few per cent or more. In 25 cases, 1.3 to 2 times the area moved the energy by 0.02 eV on average (1%), and 0.19 at most. On ten metallic faces two more held layers moved CO's and O's energies by 0.06 eV on average (2%), and by 0.13 at most.", "notes": ["The energies count from a single molecule, but its vapour can be largely dimers or larger clusters, from which it would bind less strongly."], "adsorption_energy_eV": {"r²SCAN+rVV10": -3.08, "rev-vdW-DF2": -2.49, "vdW-DF2": -1.83}, "agreement": "The 3 functionals agree on the sign. They span 1.25 eV, or 41% of r²SCAN+rVV10's value.", "log10_of_the_desorption_rate_per_s": {"about": "Only an estimate, which takes the binding energy for the barrier. Its prefactor of 1e16 per second is assumed, and could be off by two or three powers of ten. Each 0.1 eV of error in the energy is about another, and r²SCAN+rVV10 mostly binds too strongly, so the true rate is probably higher, and may lie outside the range. A reaction may come first.", "150 °C": {"r²SCAN+rVV10": -21, "range_over_the_functionals": [-21, -6]}, "300 °C": {"r²SCAN+rVV10": -11, "range_over_the_functionals": [-11, 0]}}, "in_r²SCAN+rVV10": {"geometry": {"about": "A bond here is a distance within 0.4 Å of the sum of two covalent radii, or 0.3 Å with H.", "binding": "Its Hf is bonded to 2 O of the surface; 2 of its O are each bonded to 1 W of the surface.", "bonds_to_the_surface": {"adsorbate Hf (which had bonds to 4 O) to surface O (which had bonds to 3 W)": {"ang": [2.17, 2.32], "bond_index_ICOBI": [0.42, 0.32]}, "adsorbate O (which had bonds to 1 C and 1 Hf) to surface W (which had 1 O among its neighbours)": {"ang": [2.11, 2.21], "bond_index_ICOBI": [0.45, 0.35]}}, "height_of_its_lowest_O_over_the_outermost_O_ang": 1.06, "its_most_changed_bonds_free_and_adsorbed_ang": {"Hf–O": [[1.92, 2.14], [1.92, 2.116], [1.922, 1.966], [1.919, 1.941]], "C–O": [[1.404, 1.46], [1.404, 1.456], [1.405, 1.387], [1.404, 1.422]], "C–H": [[1.099, 1.142], [1.099, 1.104], [1.093, 1.088], [1.091, 1.094]]}, "largest_move_in_the_slab_but_for_H_ang": {"O": 0.25}, "shortest_distance_to_its_periodic_images_ang": 5.0}, "parts_of_the_energy_eV": {"straining_the_slab": 0.82, "straining_the_adsorbate": 2.11, "between_its_periodic_images_without_the_slab": -0.02, "joining_the_two_in_those_shapes": -5.99}, "rVV10's_term_within_the_whole_eV": -1.54, "bader_charges_e": {"net_on_the_adsorbate's_atoms": 0.13, "at_its_closest_bonds_before_and_after": {"adsorbate Hf (which had bonds to 4 O)": [2.64, 2.65], "surface O (which had bonds to 3 W)": [-1.14, -1.24], "adsorbate O (which had bonds to 1 C and 1 Hf)": [-1.27, -1.2], "surface W (which had 1 O among its neighbours)": [0.39, 0.57]}}, "dipole_of_the_free_adsorbate_debye": 0.11, "work_function_clean_and_covered_eV": [5.13, 4.22], "d_band_centre_of_the_clean_site_from_the_fermi_level_eV": {"W": -0.18}, "other_relaxed_structures": [{"binding": "1 of its O is bonded to 1 W of the surface; 1 of its O is bonded to 2 W of the surface; its Hf is bonded to 1 W of the surface.", "closest_bonds": ["adsorbate O (which had bonds to 1 C and 1 Hf) to surface W (which had 1 O among its neighbours), 2.25 Å", "adsorbate O (which had bonds to 1 C and 1 Hf) to surface W (which had 1 O among its neighbours), 2.29 Å"], "energy_from_the_same_zero_eV": -2.52}], "structure": {"about": "In Å, from the slab's nearest atom, with z along the outward normal.", "cell_ang": [[13.78, 0.0, 0.0], [-3.989, 12.308, 0.0], [0.0, 0.0, 32.0]], "adsorbate": ["Hf -0.24 1.83 2.68", "C 2.05 5.26 3.52", "C 2.25 3.82 3.08", "C 3.51 3.19 3.62", "O 1.13 3.05 3.37", "H 2.89 5.88 3.22", "H 1.95 5.29 4.61", "H 1.13 5.66 3.08", "H 2.37 3.85 1.94", "H 3.47 3.16 4.72", "H 4.40 3.75 3.32", "H 3.61 2.16 3.26", "C -3.97 1.49 3.73", "C -3.32 2.54 2.86", "C -2.78 3.72 3.65", "O -2.27 1.91 2.07", "H -4.33 0.65 3.14", "H -4.82 1.93 4.26", "H -3.25 1.12 4.47", "H -4.06 2.92 2.13", "H -2.28 4.44 3.01", "H -2.09 3.37 4.42", "H -3.61 4.23 4.15", "C -0.32 2.95 6.36", "C -0.01 1.57 5.81", "C -0.50 0.48 6.75", "O -0.62 1.40 4.53", "H -1.39 3.06 6.56", "H -0.01 3.72 5.65", "H 0.22 3.11 7.30", "H 1.08 1.48 5.68", "H -1.58 0.53 6.86", "H -0.24 -0.51 6.39", "H -0.05 0.61 7.74", "C -1.46 -1.52 3.68", "C -0.15 -1.42 2.93", "C 1.08 -1.44 3.81", "O -0.11 -0.22 2.10", "H -2.31 -1.41 3.00", "H -1.52 -0.76 4.45", "H -1.53 -2.51 4.14", "H -0.08 -2.26 2.22", "H 1.99 -1.42 3.20", "H 1.08 -2.35 4.42", "H 1.08 -0.58 4.48"], "nearest_atoms_of_the_slab": ["W 0.00 0.00 0.00", "O 1.21 1.56 1.09", "W -1.82 2.10 -0.08", "O -2.55 5.49 1.00", "O -0.58 3.50 1.10", "W 3.30 4.20 -0.19", "O -2.22 -2.76 0.99", "O 2.87 -0.67 1.01", "O -4.02 -0.69 0.99", "W -0.55 -3.08 -0.16", "O -5.84 1.37 0.99", "O 4.35 5.50 1.01", "W 0.92 3.14 -0.22", "W -3.59 4.19 -0.21", "O 2.51 7.54 1.00", "O -0.39 -4.79 1.00", "O 6.13 3.43 1.00", "W -4.20 1.02 -0.17", "W -5.99 3.10 -0.16", "W 1.85 -1.99 -0.20", "W -2.39 -1.04 -0.17", "W 1.49 6.26 -0.22", "W 2.72 1.05 -0.16", "W -0.91 5.15 -0.15", "O 4.67 -2.72 1.00", "W 5.10 2.13 -0.20", "W 4.16 7.20 -0.15"]}}, "as_the_other_functionals_relaxed_it": {"rev-vdW-DF2": {"lattice_longer_by_percent": 0.3, "bond_from_its_Hf_to_O_ang": 2.19}, "vdW-DF2": {"lattice_longer_by_percent": 2.7, "bond_from_its_Hf_to_O_ang": 2.26}}, "orbital_levels_from_the_vacuum_eV": {"about": "An empty level within 1.2 eV of the vacuum is left out.", "r²SCAN+rVV10": {"free_adsorbate": {"highest_filled": -6.18}}}, "runs_below": "They are those on the slab with its adsorbate, and any that ran out of memory. The references' had like inputs, and are left out with their warnings. The first steps were stopped after six on purpose, which the DFT code can call a failure.", "run_times": ["relaxations with a learned potential, and not DFT (153 atoms): 71 s on one shared H100.", "search for poses with the learned potential PET-MAD-S 1.6.0 and D3 (153 atoms): 3,281 s on 16 vCPUs (AMD EPYC).", "run in the DFT code that needed more memory, 5 runs: 133 to 302 s each on 8 vCPUs (AMD EPYC, Intel Xeon).", "r²SCAN+rVV10 first steps from several poses in the DFT code, 3 runs (153 atoms): 1,233 to 2,015 s each on 16 vCPUs (AMD EPYC, Intel Xeon).", "r²SCAN+rVV10 relaxation, 2 runs (153 atoms): 1,318 to 1,655 s each on 16 vCPUs (AMD EPYC, Intel Xeon).", "r²SCAN+rVV10 single point, 2 runs (153 atoms): 905 to 1,871 s each on 32 vCPUs (AMD EPYC, Intel Xeon).", "rev-vdW-DF2 relaxation (153 atoms): 739 s on 16 vCPUs (AMD EPYC).", "rev-vdW-DF2 single point (153 atoms): 124 s on 32 vCPUs (Intel Xeon).", "vdW-DF2 relaxation (153 atoms): 1,334 s on 16 vCPUs (AMD EPYC).", "vdW-DF2 single point (153 atoms): 286 s on 32 vCPUs (Intel Xeon)."]}